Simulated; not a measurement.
{"formula": "C16H24AgKN4O12", "space_group": "I4/m", "property": "Seebeck coefficient against doping and temperature", "of": {"carriers": "holes"}, "method": {"name": "Boltzmann equation at a constant relaxation time, on r²SCAN's bands with spin–orbit coupling and without rVV10", "program": "The DFT code and BoltzTraP2 26.3.1", "known_error": "In our only tests with gaps over 1 eV in r²SCAN, on three oxides and TiCoSb, whose gaps reach 2.2 eV, it fell short of all 14 measured coefficients, typically by a third."}, "notes": ["BoltzTraP2 interpolated the bands from 18 k-points that symmetry leaves distinct, and misses further points near the edges by about 1 meV.", "Each mass is that of one parabolic band with as many holes and the same conductivity or Seebeck coefficient.", "The values without an axis are for grains of all orientations side by side.", "While one sign of carrier conducts, the coefficient depends on how the relaxation time changes with energy, and not on its length. The second set of values has scattering in proportion to the density of states, which in doped crystals missed measurements by more, nearly always falling short, and sometimes had the wrong sign.", "The highest power factor is sought among the dopings of 10¹⁷ to 10²¹ per cm³ that give the coefficient the carriers' own sign, and leave the Fermi level within 0.5 eV of the gap.", "Doping only moves the Fermi level in the static crystal's bands, which is crude at 10²¹ per cm³. Phonon drag and polarons are left out, and whether the crystal can be so doped or so heated isn't calculated.", "The remaining notes are on the crystal's structure and ground state.", "r²SCAN+rVV10 puts Cu's and Ag's filled d levels too high, so such a compound's gap is typically 0.6 to 1.1 eV too narrow, and can close."], "caution": "Some of these results are doubtful; see the notes after them.", "values": {"net_doping_per_cm3": [1e+18, 1e+19, 1e+20, 1e+21], "seebeck_coefficient_microvolt_per_K": {"300 K": [682, 483, 284, 77], "600 K": [732, 534, 335, 136], "900 K": [780, 582, 383, 190]}, "seebeck_coefficient_with_scattering_by_density_of_states_microvolt_per_K": {"300 K": [644, 446, 248, 52], "600 K": [706, 507, 308, 108], "900 K": [750, 551, 353, 156]}, "seebeck_coefficient_by_axis_microvolt_per_K": {"a": {"300 K": [672, 473, 274, 70], "600 K": [735, 536, 338, 144], "900 K": [780, 582, 384, 190]}, "c": {"300 K": [688, 489, 290, 80], "600 K": [731, 532, 333, 131], "900 K": [779, 581, 383, 189]}}, "conductivity_over_relaxation_time_1e18_per_ohm_m_s": {"300 K": [0.0027, 0.027, 0.26, 1.8], "600 K": [0.0014, 0.014, 0.13, 1.0], "900 K": [0.00089, 0.0089, 0.088, 0.75]}, "conductivity_over_relaxation_time_by_axis_1e18_per_ohm_m_s": {"a": {"300 K": [0.0015, 0.015, 0.15, 0.95], "600 K": [0.00076, 0.0076, 0.074, 0.58], "900 K": [0.0005, 0.005, 0.049, 0.42]}, "c": {"300 K": [0.005, 0.049, 0.48, 3.6], "600 K": [0.0026, 0.026, 0.25, 2.0], "900 K": [0.0017, 0.017, 0.16, 1.4]}}, "fermi_level_below_the_valence_band_top_eV": {"300 K": [-0.16, -0.1, -0.04, 0.04], "600 K": [-0.37, -0.25, -0.13, 0.0], "900 K": [-0.6, -0.42, -0.24, -0.05]}, "conductivity_mass_in_electron_masses": {"300 K": [11, 11, 11, 15], "600 K": [21, 21, 21, 27], "900 K": [32, 32, 32, 38]}, "seebeck_mass_in_electron_masses": {"300 K": [4.3, 4.3, 4.2, 2.7], "600 K": [3.2, 3.2, 3.1, 2.7], "900 K": [3.1, 3.1, 3.0, 2.9]}, "highest_power_factor_over_relaxation_time_1e10_W_per_m_K2_s": {"300 K": 2.6, "600 K": 2.3, "900 K": 2.7}, "doping_at_that_power_factor_per_cm3": {"300 K": 3e+20, "600 K": 5e+20, "900 K": 1e+21}, "seebeck_coefficient_at_that_power_factor_microvolt_per_K": {"300 K": 197, "600 K": 199, "900 K": 193}, "gap_of_these_bands_eV": 2.22}, "structure": {"cell": {"a": 11.242, "c": 8.331}, "sites": [["K", "2a", 0, 0, 0], ["Ag", "2b", 0, 0, 0.5], ["C", "16i", 0.0877, 0.2288, 0.3638], ["C", "16i", 0.1335, 0.3506, 0.4085], ["O", "8h", 0.1445, 0.3568, 0], ["O", "16i", 0.0735, 0.1898, 0.2275], ["N", "8h", 0.3337, 0.5641, 0], ["H", "16i", 0.0737, 0.4175, 0.3586], ["H", "16i", 0.1211, 0.3064, 0.0898], ["H", "16i", 0.1362, 0.7213, 0.1446]], "relaxed_in": "r²SCAN+rVV10", "starting_structure": "a measured one from the Crystallography Open Database"}, "ground_state": {"method": "r²SCAN+rVV10", "program": "dft", "energy_above_hull_meV_per_atom": 162, "magnetic_order": "none"}, "notes_on_the_results": {"notes": ["The holes are so heavy that they may hop rather than move in bands, which the calculation assumes.", "The bands have a gap of 2.22 eV, against a gap of 2.21 eV without spin–orbit coupling.", "Within 0.3 eV of their top, the valence bands have maxima at the zone-boundary point k = (1, 0, 0) (one valley), at the zone-boundary point k = (0.5, 0.5, 0) (2 valleys, 0.14 eV lower), at the zone-boundary point k = (1, 0, 0) (one valley, 0.18 eV lower) and at the zone-boundary point k = (1, 0, 0) (one valley, 0.30 eV lower). Here k is in the reciprocal axes of the conventional cell. Valleys with a barrier of under 15 meV between them count as one.", "The remaining notes are on the crystal's structure and ground state.", "Its volume ends 6% smaller than in the measured structure from which it began. The calculation leaves out thermal and zero-point expansion."]}, "run_times": {"this_property": ["r²SCAN single point, 2 runs (58 atoms): 7 s (3×3×3 k-mesh) and 15 s (96 k-points) on 16 vCPUs (AMD EPYC).", "r²SCAN single point with band energies, 2 runs (58 atoms, 3×3×3 k-mesh): 8 s (bands at 3 k-points) and 10 s (bands at 27 k-points) on 16 vCPUs (AMD EPYC).", "r²SCAN+SOC single point with band energies, 2 runs (58 atoms, 3×3×3 k-mesh): 28 s (bands at 18 k-points) and 73 s (bands at 28 k-points) on 16 vCPUs (Intel Xeon).", "BoltzTraP2, band interpolation and Boltzmann transport (58 atoms, 17 bands, 18 irreducible k-points): 3 s on 4 vCPUs (AMD EPYC).", "BoltzTraP2, band interpolation and search for valleys (58 atoms, 17 bands, 18 irreducible k-points): 2 s on 4 vCPUs (AMD EPYC).", "Together these used 38 vCPU-minutes."]}}